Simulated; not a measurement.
{"formula": "Li2CaPbCl6", "space_group": "R3", "property": "spin–orbit splittings at the band edges", "method": {"name": "r²SCAN with spin–orbit coupling", "program": "dft", "known_error": "In our tests on 11 semiconductors with no atom heavier than tellurium, r²SCAN's split-off energies were typically 5% under the measured ones (in Carrier and Wei, arXiv:cond-mat/0403409), while its gaps are usually too narrow, and its spin splittings have had only one test against measurement (Sakano et al., arXiv:1205.3005)."}, "notes": ["The bands, and so the gap, were made self-consistent with spin–orbit coupling, with no atom moved.", "Coordinates of k are in the reciprocal axes of the conventional cell.", "The remaining notes are on the crystal's structure and ground state.", "Without spin–orbit coupling, the gap in r²SCAN of a halide of Tl or Pb is typically about 10% too narrow.", "With spin–orbit coupling a gap in r²SCAN is usually too narrow, so it needn't be nearer the real one than the gap without."], "structure": {"cell": {"a": 6.8, "c": 18.09}, "sites": [["Li", "3a", 0, 0, 0], ["Li", "3a", 0, 0, 0.4999], ["Ca", "3a", 0, 0, 0.2013], ["Pb", "3a", 0, 0, 0.7065], ["Cl", "9b", 0.007, 0.372, 0.2635], ["Cl", "9b", 0.0097, 0.609, 0.7648]], "relaxed_in": "r²SCAN", "starting_structure": "a calculated one from the Alexandria database"}, "values": {"r²SCAN_gap_without_the_coupling_eV": 4.55, "r²SCAN_gap_with_the_coupling_eV": 3.9, "valence_top_at": "near k = (0.28, −0.14, 0.21)", "conduction_bottom_at": "near k = (0.14, −0.08, 1.49)", "valence_spin_splitting_meV": 20, "conduction_spin_splitting_meV": 110, "conduction_spin_splitting_coefficient_α_eV_Å": 0.48}, "ground_state": {"method": "r²SCAN", "program": "dft", "energy_above_hull_meV_per_atom": 27, "magnetic_order": "none"}, "notes_on_the_results": {"notes": ["Without the coupling, the conduction edge at the zone-boundary point k = (0, 0, 1.5) has three levels within 1.02 eV. With it, the second pair of levels there lies 1.48 eV higher than the first, and the third 1.99 eV higher. The closest fit to one threefold level has a split-off energy of 1.47 eV. That doesn't count as a value, since levels so far apart may be unrelated, and fit by chance.", "Without the coupling, the valence edge isn't a threefold level that lies clear of the other bands, so it gets no split-off energy.", "Spins at the valence edge: the band's two branches lie 20 meV apart. The edge is a valley away from the k-points at which time reversal makes them meet, so it has no linear coefficient.", "Spins at the conduction edge: the band's two branches lie 113 meV apart. The edge lies 0.132 Å⁻¹ from the zone-boundary point k = (0, 0, 1.5), where time reversal makes them meet, and 31 meV lower than the band there. Near that point they part by 2αk, with a linear coefficient α of 0.48 eV Å across [0 0 1] and 0.19 along it. The spins circle round the point at right angles to k, in Rashba's pattern. Their component along any one axis makes up at most 49% of their squared length, with each direction of k weighted by its splitting squared. Rashba's pattern makes up 89% of the spins' squared length, with the same weights."]}, "run_times": {"this_property": ["r²SCAN+SOC single point with band energies (10 atoms, 50 k-points, with a search for the band edges over many further k-points): 14 s on 16 vCPUs (AMD EPYC)."]}}